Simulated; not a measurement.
{"formula": "Sr2AgAu4Zn3", "space_group": "P-4m2", "property": "Bader charges", "method": {"name": "r²SCAN, with Bader's analysis of the density", "program": "our DFT code", "known_error": "In our tests on over 100 crystals, our DFT code's and VASP's mean charges of an element differed by 0.01 e in the median, and by about 0.3 e at most, in perchlorates, where our DFT code's match a calculation with all the electrons."}, "notes": ["Sites are numbered by element in the order of the structure's list, and are given only where an element's atoms differ by 0.05 e or more.", "A Bader charge is not an oxidation state: in a salt it's usually smaller, and in an alloy it also counts how the atoms share the space.", "Our own script averages the atoms' charges, and gives any maximum of the density on a bond between two like atoms of a non-metal or metalloid to those atoms.", "Electrons between the atoms, as in an electride, count as an atom's unless the density has a maximum there.", "The values leave out spin–orbit coupling."], "values": {"mean_charges_e": {"Sr": 1.47, "Ag": -0.14, "Au": -0.92, "Zn": 0.3}, "charges_of_unlike_sites_e": {"Au1": -0.83, "Au2": -0.83, "Au3": -1.01, "Zn1": 0.23, "Zn2": 0.33}, "mean_basin_volumes_Å3": {"Sr": 19.4, "Ag": 21.3, "Au": 27.5, "Zn": 15.8}}, "structure": {"cell": {"a": 4.558, "c": 10.467}, "sites": [["Sr", "2g", 0, 0.5, 0.254], ["Ag", "1a", 0, 0, 0], ["Au", "1c", 0.5, 0.5, 0.5], ["Au", "1d", 0, 0, 0.5], ["Au", "2g", 0, 0.5, 0.8581], ["Zn", "1b", 0.5, 0.5, 0], ["Zn", "2g", 0, 0.5, 0.6177]], "relaxed_in": "r²SCAN", "starting_structure": "a calculated one from the Alexandria database"}, "ground_state": {"method": "r²SCAN", "program": "our DFT code", "energy_above_hull_meV_per_atom": 32, "magnetic_order": "none"}, "run_times": {"this_property": ["Our DFT code, r²SCAN single point with Bader charges (10 atoms, 384 k-points): 43 s on 4 vCPUs (AMD EPYC)."]}}